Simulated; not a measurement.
{"step": "SiBr2N(CH3)2* → N(CH3)2* + SiBr2*", "face": "HfSi(210)", "about": "Part of a network of reactions for the thermal atomic layer deposition of HfSi on itself. The slab was cut from the crystal at rev-vdW-DF2's lattice (a = 6.878, b = 3.778, c = 5.234 Å), and is 6.0 Å thick, with its lowest 42% of atoms held and Si outermost. In rev-vdW-DF2 it had the lowest surface energy of 39 endings of 9 low-index faces that aren't polar, each in its smallest cell, at chemical potentials midway between those of the film's equilibria with its two neighbouring solids. In rev-vdW-DF2's tests of this slab with Cl, CO and an adatom, a finer k-mesh than the energies' moved an energy of adsorption by up to 0.004 eV (0.2%), a wider cell (where the site was the same) by 0.009 eV (0.5%), and more held layers by 0.07 eV (4.1%), where the percentages are of those energies' mean size.", "method": "Plane-wave PAW DFT in our DFT code. rev-vdW-DF2 made the structures and vibrations, from starts that learned potentials proposed, and r²SCAN+rVV10, optB88-vdW and RPBE are single points on those structures. optB88-vdW is close kin to rev-vdW-DF2, so their agreement shows little, and RPBE has no dispersion, so it binds large fragments too weakly. A star marks what is adsorbed. Each fragment is alone in its cell on a clean face, where a film that grows is crowded and rough. Energies are electronic, with no zero-point energy unless they say so. The slab is Hf24Si24, with its lowest 20 atoms held, in a cell of 1.07 nm² by 22.5 Å, with a dipole correction. Its k-mesh is 2×2 shifted for structures and 3×3 for energies, which are extrapolated from a Gaussian smearing of 0.2 eV. Each energy had a search for lower electronic states. rev-vdW-DF2's also tested for a magnet, and the other methods have spin only where it found one. Wavenumbers are with the slab held still, so by the reduced mass the stretch of a bond to one of its atoms is too low, by up to about half where that atom is much the lighter. Reactants and products are each at their lowest found, and apart, from runs that aren't among those timed here. Atoms count as bonded within 1.22 times the sum of their covalent radii plus 0.1 Å, and hollows of different stacking aren't told apart.", "search": "The learned potential PET-MAD began 36 scans and 80 guesses with the bonds half made, and refined the lowest, which it also tried at 24 other places. Another learned potential climbed from 32 copies of the lowest tops. A second search began from a low pose of SiBr2N(CH3)2* that DFT had relaxed, and DFT also tried pulling that apart. DFT tried 1 of the lowest paths, and a lower one may exist. Moves between sites and conformers are taken to be faster than the step. One calculator jumped between all these structures, which is the likely cause of any warning on its trajectory's energy.", "known_errors": ["Against 15 barriers of small molecules on Ru, Rh, Ir and NiAl, derived from measurements (three are those of functionals that match molecular beams, one of them RPBE), the mean absolute error was 0.41 eV (46% of the mean size) in rev-vdW-DF2, 0.50 (55%) in r²SCAN+rVV10, 0.35 (39%) in optB88-vdW and 0.16 (18%) in RPBE. On average rev-vdW-DF2 put the 7 from the gas 0.56 eV (77%) too low, the 5 splittings on the surface 0.29 eV (31%) too low and the 3 recombinations 0.28 eV (22%) too high. In rev-vdW-DF2, 29 differences between them of over 0.2 eV (0.87 on average) were 58% off, and 86% had the right sign. So rev-vdW-DF2 missed our pass mark (0.2 eV and 25%, with differences under 50% off and 85% right in sign). RPBE met it. Trends between faces are barely tested. No measured case had a halogen, a precursor or a large ligand, or was on Mo or a silicide.", "A random 162 steps were searched again on PET-MAD alone, about three times as hard and from another seed. In rev-vdW-DF2 its top was over 0.1 eV lower (about 14% of a typical barrier) in 24, and that much higher in 11. Only 10 of the lower ones were converged saddles that lead to the products, and those were at most 0.5 eV lower.", "As a test of the program alone, VASP made r²SCAN+rVV10 single points on the same structures for 1099 steps of smaller fragments without spin. Its barriers differed from our DFT code's by a mean 0.004 eV (0.6% of their mean size), and by at most 0.03."], "outcome": "The top is a saddle that was converged on DFT's forces, with a negative curvature along its mode. DFT relaxations from its two sides gave the structures before and after it. Those could stop at 0.05 eV/Å, so either may be a shelf and no true minimum.", "top_above_the_reactants_eV": {"r²SCAN+rVV10": 1.17, "optB88-vdW": 1.27, "RPBE": 0.95}, "reaction_energy_eV": {"rev-vdW-DF2": -0.12, "r²SCAN+rVV10": -0.06, "optB88-vdW": -0.08, "RPBE": -0.47, "range": "0.41 eV, 225% of their mean size (0.06 eV without RPBE)", "signs": "agree"}, "rates": {"about": "By transition-state theory, at kT/h over the highest in free energy of the top and the two sides, with no tunnelling, diffusion or count of equivalent paths. Where two fragments meet, a constant is per site, and is to be multiplied by both coverages. The adsorbate's atoms vibrate harmonically on a rigid slab, with imaginary modes and those under 50 cm⁻¹ raised to that, which understates the entropy of what is loosely bound.", "°C": [200, 300, 400], "forward": {"rev-vdW-DF2_zero_point_change_to_the_top_eV": -0.04, "rev-vdW-DF2_prefactor_over_the_top_at_300_°C_per_s": "1.7e+13", "log10_rate_constant_per_s": {"rev-vdW-DF2": [1.3, 3.4, 4.9], "r²SCAN+rVV10": [1.2, 3.3, 4.8], "optB88-vdW": [0.1, 2.4, 4.1], "RPBE": [3.5, 5.2, 6.5], "range": [3.4, 2.8, 2.4], "range_without_RPBE": [1.2, 1.0, 0.8]}}, "backward": {"rev-vdW-DF2_zero_point_change_to_the_top_eV": 0.02, "rev-vdW-DF2_prefactor_over_the_top_at_300_°C_per_s": "4.0e+11", "log10_rate_constant_per_s": {"rev-vdW-DF2": [-2.2, 0.2, 1.9], "r²SCAN+rVV10": [-1.7, 0.6, 2.2], "optB88-vdW": [-3.0, -0.4, 1.3], "RPBE": [-3.8, -1.1, 0.8], "range": [2.1, 1.7, 1.4], "range_without_RPBE": [1.3, 1.0, 0.9]}}}, "in_rev-vdW-DF2": {"apart": {"SiBr2N(CH3)2*": "N to 1 Hf; Si to 1 Hf and 1 Si; Br to 1 Hf (×2)", "SiBr2*": "Br to 1 Hf (×2); Si to 2 Hf", "N(CH3)2*": "N to 1 Hf"}, "along_the_path": {"before": {"eV_against_the_top_on_the_structures_mesh": -0.58, "parting_N5–Si10_Å": 1.84, "bonded": "N to 1 Hf; Si to 1 Hf and 2 Si; Br to 2 Hf"}, "top": {"eV_against_the_top_on_the_structures_mesh": 0.0, "parting_N5–Si10_Å": 2.65, "bonded": "N to 1 Hf; Si to 2 Hf and 2 Si; Br to 2 Hf"}, "after": {"eV_against_the_top_on_the_structures_mesh": -0.71, "parting_N5–Si10_Å": 4.3, "bonded": "N to 1 Hf; Si to 1 Hf and 1 Si; Br to 1 Hf"}}, "at_the_top": {"bonds_to_the_slab_Å": {"N5–Hf(s)": [2.15], "Si10–Si(s)": [2.33, 2.44], "Si10–Hf(s)": [3.02, 3.1], "Br11–Hf(s)": [2.84, 2.99]}, "own_bonds_Å": {"C1–N5": 1.46, "N5–C6": 1.47, "Si10–Br11": 2.62, "Si10–Br12": 2.3}, "bader_charge_e": -1.04, "bader_charges_e": {"C1": 0.32, "N5": -1.12, "C6": 0.3, "Si10": 0.6, "Br11": -0.56, "Br12": -0.61}, "work_function_eV": {"clean": 4.4, "with_it": 4.33}, "d_band_centre_of_the_bonded_atoms_when_clean_eV": 1.42, "largest_move_of_a_slab_atom_Å": 0.34, "wavenumbers_cm-1": "147i 36 44 68 80 85 98 119 130 148 194 216 232 271 277 324 399 503 905 1014 1056 1094 1105 1201 1376 1397 1415 1421 1432 1441 2876 2883 2920 2940 2979 3030", "structure_Å": "C1 0.00 0.00 2.96; H2 0.52 0.84 2.47; H3 -0.58 0.39 3.81; H4 0.77 -0.69 3.36; N5 -0.87 -0.71 2.02; C6 -1.51 -1.82 2.73; H7 -0.78 -2.63 2.89; H8 -1.90 -1.50 3.71; H9 -2.34 -2.24 2.14; Si10 -2.92 0.80 1.28; Br11 -1.41 2.88 1.81; Br12 -3.89 0.71 3.37; Hf(s) -0.72 -0.71 -0.12; Si(s) -2.40 1.30 -1.04; Hf(s) -5.11 1.35 -0.83; Si(s) -3.50 -1.00 -0.07; Hf(s) -0.03 2.55 -0.82; Hf(s) -3.00 3.86 -0.33"}}, "doubts": ["Some of these results are doubtful; see the notes after them."], "notes_on_the_results": {"doubts": ["SiBr2N(CH3)2* is 0.45 eV higher in rev-vdW-DF2 in the lowest pose found with no bond past the usual limit."]}, "run_times": ["a search for a fragment's poses with the learned potential PET-MAD (60 atoms): 522 s on 16 vCPUs (AMD EPYC).", "a search for a step's saddles with the learned potential PET-MAD, 2 runs (60 atoms): 936 to 2,658 s each on 16 vCPUs (AMD EPYC).", "rev-vdW-DF2 search for a saddle and its ends in our DFT code, with the learned potential PET-MAD choosing the steps, 3 runs (60 atoms): 524 to 1,058 s each on 16 vCPUs (AMD EPYC, Intel Xeon).", "rev-vdW-DF2 relaxation of a slab in our DFT code (48 atoms): 69 s on 16 vCPUs (Intel Xeon).", "rev-vdW-DF2 single point on a slab in our DFT code, with a search for lower electronic states, 3 runs (48 to 60 atoms): 25 to 254 s each on 16 vCPUs (Intel Xeon).", "r²SCAN+rVV10 single point on a slab in our DFT code, with a search for lower electronic states, 2 runs (48 to 60 atoms): 90 to 146 s each on 16 vCPUs (AMD EPYC).", "optB88-vdW single point on a slab in our DFT code, with a search for lower electronic states, 2 runs (48 to 60 atoms): 50 to 56 s each on 16 vCPUs (AMD EPYC, Intel Xeon).", "RPBE single point on a slab in our DFT code, with a search for lower electronic states, 2 runs (48 to 60 atoms): 24 to 64 s each on 16 vCPUs (AMD EPYC, Intel Xeon).", "searches for saddles and their ends with a learned potential, and not DFT (60 atoms): 43 s on one shared H100.", "rev-vdW-DF2 force constants of an adsorbate by finite differences in our DFT code, 2 runs (60 atoms): 590 to 627 s each on 16 vCPUs (AMD EPYC)."]}